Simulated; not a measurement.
{"formula": "C14H19N", "space_group": "P-1", "property": "refractive index and optical absorption", "method": {"name": "r²SCAN+rVV10 by independent particles, moved to HSE06's gap, without excitons, local fields, phonons or spin–orbit coupling", "program": "dft", "known_error": "In our tests on three crystals of molecules or rare-gas atoms the refractive index was 6 to 9% too high, partly because their relaxed cells are denser than the measured ones."}, "notes": ["Local fields, which are strong in a molecule or a molecular ion, would lower the index most along its bonds, and can halve the birefringence.", "The onsets rest on HSE06's gap, which is too narrow in such crystals, and leave out excitons, which lower a real edge and so take back much of that error, or reverse it. In our two tests, that gap lay 0.3 and 0.4 eV above the measured edge of absorption.", "Coordinates of k are in the reciprocal axes of the conventional cell.", "The remaining notes are on the crystal's structure and ground state.", "In a crystal of molecules, the gap in r²SCAN+rVV10 was typically 35 to 45% narrower than by G₀W₀ in our tests."], "values": {"refractive_index_at_long_wavelengths": 1.71, "electronic_permittivity": 2.94, "refractive_index_at_589_nm": 1.74, "refractive_index_at_589_nm_by_polarisation": {"at 41° from b": 1.62, "at 39° from a": 1.78, "at 31° from c": 1.81}, "birefringence_at_long_wavelengths": 0.179, "birefringence_at_589_nm": 0.198, "abbe_number": 38, "onset_of_direct_absorption_at_1_per_μm_eV": 4.83, "onset_above_band_gap_eV": 0.03, "onset_of_direct_absorption_at_10_per_μm_eV": 5.84, "direct_absorption_at_589_nm_per_μm": 0, "efficiency_of_an_ideal_solar_cell_0.5_μm_thick_by_direct_absorption_percent": 0.0}, "structure": {"cell": {"a": 5.813, "b": 8.795, "c": 10.46, "alpha": 84.93, "beta": 82.47, "gamma": 80.16}, "sites": [["C", "2i", 0.0179, 0.0883, 0.1444], ["C", "2i", 0.0824, 0.5856, 0.7956], ["C", "2i", 0.0958, 0.7152, 0.5645], ["C", "2i", 0.1366, 0.1514, 0.2463], ["C", "2i", 0.1632, 0.3192, 0.206], ["C", "2i", 0.2051, 0.6444, 0.8983], ["C", "2i", 0.2223, 0.8159, 0.8717], ["C", "2i", 0.2227, 0.5977, 0.6598], ["C", "2i", 0.2359, 0.6936, 0.3268], ["C", "2i", 0.2634, 0.7445, 0.4452], ["C", "2i", 0.3945, 0.717, 0.2178], ["C", "2i", 0.3881, 0.1554, 0.6558], ["C", "2i", 0.4178, 0.207, 0.7739], ["C", "2i", 0.4538, 0.82, 0.4528], ["H", "2i", 0.0036, 0.967, 0.1713], ["H", "2i", 0.0461, 0.337, 0.4665], ["H", "2i", 0.0687, 0.4641, 0.8224], ["H", "2i", 0.0974, 0.069, 0.4361], ["H", "2i", 0.1035, 0.6263, 0.993], ["H", "2i", 0.0874, 0.6361, 0.32], ["H", "2i", 0.1328, 0.0905, 0.0524], ["H", "2i", 0.2632, 0.3643, 0.2716], ["H", "2i", 0.2622, 0.3254, 0.1095], ["H", "2i", 0.2611, 0.4856, 0.6172], ["H", "2i", 0.3011, 0.8576, 0.9487], ["H", "2i", 0.2436, 0.0939, 0.6488], ["H", "2i", 0.3097, 0.081, 0.2518], ["H", "2i", 0.3396, 0.8322, 0.7825], ["H", "2i", 0.2953, 0.187, 0.859], ["H", "2i", 0.38, 0.5755, 0.9024], ["H", "2i", 0.3936, 0.63, 0.6675], ["H", "2i", 0.3697, 0.6766, 0.1263], ["H", "2i", 0.4759, 0.8608, 0.5447], ["N", "2i", 0.0031, 0.8613, 0.6248]], "relaxed_in": "r²SCAN+rVV10", "starting_structure": "a measured one from the Crystallography Open Database"}, "ground_state": {"method": "r²SCAN+rVV10", "program": "dft", "energy_above_hull_meV_per_atom": 105, "magnetic_order": "none"}, "notes_on_the_results": {"notes": ["Every transition is moved up by 1.07 eV, which makes the least direct gap 4.80 eV, as in HSE06. That is also its band gap, to within 0.02 eV.", "The transition across r²SCAN+rVV10's least direct gap, at the zone-boundary point k = (0.5, 0.5, 0.5), is weak: its Kane energy 2|p|²/m is 0.06 eV, as a mean over polarisations. The first transition at that point whose mean Kane energy is 1 eV or more lies 1.04 eV higher.", "Some polarisation reaches 1 per μm at 4.80 eV, and at 4.91 eV all of them do, a spread of 0.11 eV. The first polarisation lies at 20° from c and the last at 36° from b, 86° apart.", "Up to 12 eV, the mean ε₂, smoothed by 0.1 eV, has peaks of 0.36 at 5.2 eV and 6.2 at 6.3 eV.", "The remaining notes are on the crystal's structure and ground state.", "Its volume ends 6% smaller than in the measured structure from which it began. The calculation leaves out thermal and zero-point expansion."]}, "run_times": {"this_property": ["HSE06 single point with band energies (68 atoms, 12 k-points, bands at 4 k-points): 25 s on 16 vCPUs (AMD EPYC).", "r²SCAN+rVV10 single point with independent-particle optics (68 atoms, 40 k-points, 222 bands, k·p interpolation between the k-points): 61 s on 16 vCPUs (Intel Xeon).", "r²SCAN+rVV10 single point with independent-particle optics (68 atoms, 40 k-points, 1 k-point for the optics, 95 empty bands): 26 s on 16 vCPUs (AMD EPYC).", "Together these used 30 vCPU-minutes."]}}